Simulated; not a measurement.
{"formula": "Zr8VSn2", "space_group": "Immm", "property": "magnetocrystalline anisotropy and orbital moments", "method": {"name": "r²SCAN with spin–orbit coupling, in the projected form, by second variation, summed by tetrahedra", "program": "dft", "known_error": "On 20 ferromagnetic metals in our tests, given their measured structures and orders, it had the measured easy direction for 16 and the anisotropy constant within a factor of two for 10, but another order can reverse its sign. r²SCAN has no unique form for spins that can tilt. On 60 random magnets with small cells, in the DFT code but with smearing, older PAW data and coarser k-meshes, the spin–orbit part in its multicollinear form, which we trust less, differed from the projected form's by a median of 21%, and had the other sign for 6. In the projected form, second variation came within 10% of self-consistent runs for 56 of the 58 of those that had both."}, "notes": ["The anisotropy is for 0 K, and includes the dipolar energy. We haven't tested the orbital moments against measurements.", "An element's sites are numbered as they come in the structure.", "The remaining notes are on the crystal's structure and ground state.", "r²SCAN can give a metal moments that are too large, or that the real one lacks, and can choose the wrong order."], "structure": {"cell": {"a": 5.121, "b": 6.72, "c": 14.158}, "sites": [["Zr", "4g", 0, 0.2597, 0], ["Zr", "4i", 0, 0, 0.1736], ["Zr", "8l", 0, 0.2268, 0.3676], ["V", "2b", 0, 0.5, 0.5], ["Sn", "4j", 0.5, 0, 0.3109]], "relaxed_in": "r²SCAN", "starting_structure": "a calculated one from the Alexandria database"}, "values": {"anisotropy_constant_MJ_per_m3": 0.14, "anisotropy_energy_meV_per_magnetic_atom": 0.22, "easy_axis": "b", "hard_axis": "c", "direction_is_clear_of_the_k_point_error": true, "orbital_moments_μB": {"spins along b": {"Zr1": -0.012, "Zr2": -0.016, "Zr3": -0.004, "V": -0.033}, "spins along a": {"Zr1": -0.013, "Zr2": -0.016, "Zr3": -0.001, "V": -0.031}}}, "ground_state": {"method": "r²SCAN", "program": "dft", "energy_above_hull_meV_per_atom": 91, "magnetic_order": "ferrimagnetic"}, "notes_on_the_results": {"notes": ["Spin–orbit coupling is added to the collinear state by second variation. In r²SCAN the spin moments within atomic spheres are Zr1 0.32, Zr2 0.36, V −1.51 μB. The magnetic atoms are taken to be those of V.", "The easiest direction is b. Spins along a cost 0.215 meV per magnetic atom more, and along c, the hardest, 0.299. The barrier between the first two is K = 0.142 MJ/m³, to within about 0.007 from the k-points and how they are summed.", "In meV per magnetic atom, the energy along a less that along b is made of +0.176 from spin–orbit coupling in second variation with smearing, +0.021 from removing the smearing and +0.018 from the dipolar fields between the atoms (without a sample's shape). Half the change in each element's spin–orbit energy is Zr +0.117, V −0.002, Sn +0.058. That splits what two elements cause together equally between them, and would add up to the first part if second order were exact.", "Orbital moments are means over a site's atoms, projected on orthogonalised (Löwdin) atomic orbitals, in second variation, and positive where parallel to the atom's spin.", "The dipolar part is summed over the spin density of the run without spin–orbit coupling. It leaves out each atom's field on itself, taking an atom to be all the points that lie nearest to it.", "In its projected form, r²SCAN sees the spin density only along the direction that is being tested, so a tilt of the spins away from that direction has no exchange field.", "The finest k-mesh has 1,944 points. The directions' energies are summed on it by tetrahedra, which have no smearing but converge more slowly with the k-mesh. The density, the spin and orbital moments and the elements' shares have a Gaussian smearing of 0.1 eV. The PAW data and the cutoff, of 429 eV, are the defaults of the DFT code."]}, "run_times": {"this_property": ["r²SCAN single point (11 atoms, 243 k-points, spin-polarised): 21 s on 8 vCPUs (Intel Xeon).", "NumPy and SciPy, dipolar sum over the spin density: 4 s on 8 vCPUs (Intel Xeon).", "r²SCAN single point with force-theorem magnetic anisotropy, continued from the converged state (11 atoms, 243 k-points, 1,944-point k-mesh for the non-self-consistent bands, spin-polarised): 3.2 min on 8 vCPUs (Intel Xeon).", "Together these used 29 vCPU-minutes."]}}